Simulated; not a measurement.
{"formula": "NbTeSe", "space_group": "R3m", "property": "a calculation that gave no result", "of": {"calculation": "magnetocrystalline anisotropy", "settings": {"functional": "r2SCAN", "self-consistent": false}}, "method": {"name": "magnetocrystalline anisotropy, for the crystal as relaxed in r²SCAN+rVV10", "program": "dft"}, "notes": ["The remaining notes are on the crystal's structure and ground state.", "r²SCAN+rVV10 can give a metal moments that are too large, or that the real one lacks, and can choose the wrong order."], "caution": "The crystal's structure or ground state is in some doubt; see the notes after the results.", "structure": {"cell": {"a": 3.586, "c": 20.068}, "sites": [["Nb", "3a", 0, 0, 0], ["Te", "3a", 0, 0, 0.4283], ["Se", "3a", 0, 0, 0.2548]], "relaxed_in": "r²SCAN+rVV10", "starting_structure": "a calculated one, made by putting other elements into a structure from the Materials Project or the Crystallography Open Database and relaxing it with the learned potential PET-OMat"}, "ground_state": {"method": "r²SCAN+rVV10", "program": "dft", "energy_above_hull_meV_per_atom": 16, "magnetic_order": "ferromagnetic", "kind_of_order_is_decided_in_this_method": false}, "notes_on_the_results": {"notes": ["The anisotropy is not settled, since the spins' response to spin–orbit coupling could not be solved.", "The remaining notes are on the crystal's structure and ground state.", "The magnetic order is undecided, since the lowest states are too close to rank with confidence."]}, "run_times": {"this_calculation": ["r²SCAN single point with force-theorem magnetic anisotropy, stopped by an error (3 atoms, 675 k-points, spin-polarised): 18 s on 16 vCPUs (AMD EPYC)."]}}